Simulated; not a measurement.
{"formula": "Tl3AsSe4", "space_group": "Pnma", "property": "orbital make-up of the electronic states", "method": {"name": "r²SCAN+rVV10, with Löwdin's projections of the states", "program": "our DFT code", "known_error": "In our tests on 61 crystals, our DFT code and VASP agreed within 0.05 eV on a centre and 1 point on a share nine times in ten, but another choice of orbitals often changes a share by 10 to 60% of itself, and typically moves a centre by 0.1 eV, or by 0.3 for an early metal's d and 0.7 for a metal's p."}, "notes": ["Our DFT code projects the states on free atoms' orbitals, made orthogonal by Löwdin's method, and our own script averages over energy, so counts and shares are approximate.", "A shell's centre is the mean energy of the middle 80% of its filled states, over all its element's atoms, and its marks are the means around their 10% and 90% points. Its count includes its share of the bonds, so a formally empty shell has one too.", "Energies are from the valence-band top, and states are counted down to −17 eV. A shell may have gaps between its marks, so its centre is a mean and needn't be a level. Weight in a distant band can pull a mark far out, and the centre too.", "The shares of the highest filled and the lowest empty state are means over any states that are degenerate with them. Those within 0.3 eV can differ, since a flatter band nearby can outweigh that state.", "The rest of the states lies in shells that aren't named, such as most elements' outer s, or in no orbital, as between the atoms.", "These states are calculated without spin–orbit coupling, which would split Se 4p and Tl 6p.", "The remaining notes are on the crystal's structure and ground state.", "Without spin–orbit coupling, a narrow gap in r²SCAN+rVV10 of a compound of Sb, Te, Hg or Tl can be too wide as well as too narrow."], "structure": {"cell": {"a": 9.147, "b": 11.038, "c": 9.403}, "sites": [["Tl", "4c", 0.1065, 0.25, 0.1146], ["Tl", "8d", 0.0645, 0.5491, 0.3081], ["As", "4c", 0.2154, 0.25, 0.5279], ["Se", "4c", 0.1879, 0.25, 0.7761], ["Se", "4c", 0.4812, 0.25, 0.0724], ["Se", "8d", 0.1534, 0.5773, 0.9654]], "relaxed_in": "r²SCAN+rVV10", "starting_structure": "a calculated one from the Materials Project"}, "values": {"filled_shells": {"Tl 6s": {"electrons_per_atom": 1.9, "centre_eV": -4.44, "lower_mark_eV": -5.9, "upper_mark_eV": -0.8}, "Tl 6p": {"electrons_per_atom": 1.0, "centre_eV": null, "lower_mark_eV": null, "upper_mark_eV": -1.0}, "As 4s": {"electrons_per_atom": 1.5, "centre_eV": -12.48, "lower_mark_eV": -15.2, "upper_mark_eV": -8.8}, "As 4p": {"electrons_per_atom": 2.9, "centre_eV": null, "lower_mark_eV": null, "upper_mark_eV": -3.4}, "Se 4p": {"electrons_per_atom": 4.4, "centre_eV": -2.24, "lower_mark_eV": -5.7, "upper_mark_eV": -0.6}}, "shares_within_0.3_eV_of_the_valence_band_top_percent": {"Se 4p": 70, "Tl 6s": 24, "Tl 6p": 4, "As 4p": 1, "the rest": 2}, "shares_within_0.3_eV_of_the_conduction_band_bottom_percent": {"Se 4p": 56, "As 4s": 21, "Tl 6p": 15, "Tl 6s": 2, "As 4p": 1, "the rest": 4}, "shares_of_the_highest_filled_state_percent": {"Se 4p": 72, "Tl 6s": 25, "Tl 6p": 1, "the rest": 1}, "shares_of_the_lowest_empty_state_percent": {"Se 4p": 53, "As 4s": 21, "Tl 6p": 20, "Tl 6s": 1, "the rest": 4}}, "ground_state": {"method": "r²SCAN+rVV10", "program": "our DFT code", "energy_above_hull_meV_per_atom": 0, "magnetic_order": "none"}, "notes_on_the_results": {"notes": ["Part of Tl 6p lies far down, among the s bands, which pull its lower mark down to −13.4 eV, and can pull its centre too, which comes out at −3.90 eV, so neither is given as a value.", "Part of As 4p lies far down, among the s bands, which pull its lower mark down to −12.9 eV, and can pull its centre too, which comes out at −6.02 eV, so neither is given as a value."]}, "run_times": {"this_property": ["Our DFT code, r²SCAN+rVV10 single point with density of states (32 atoms, 36 k-points, 180-point k-mesh for the density of states): 2.6 min on 16 vCPUs (AMD EPYC)."]}}